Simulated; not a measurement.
{"formula": "Ca3Mg2Cu2As4", "space_group": "P-3m1", "property": "surface energy and band edges", "of": {"face": "(1 0 -1 2)", "terminations": ["Ca, with Cu at 0.24 Å beneath it as cut", "Cu, with Mg at 0.45 Å beneath it as cut"]}, "method": {"name": "r²SCAN on a slab", "program": "dft"}, "notes": ["The cut breaks 9.9 Ca–As (3.04 to 3.13 Å), 2.8 Cu–As (2.45 Å) and 2.8 Mg–As (2.59 Å) bonds per nm², besides 9.9 Ca–Cu (3.13 to 3.14 Å) contacts, for the two new faces together.", "The slab's two sides differ, so its energy and stress are their means, and any pair of numbers is in the order of the terminations.", "The slab is bare and stoichiometric. A learned potential (PET-OMat) chose its cut."], "caution": "Some of these results are doubtful; see the notes after them.", "values": {"mean_surface_energy_J_per_m2": null, "ionisation_energy_eV": null, "electron_affinity_eV": null}, "structure": {"cell": {"a": 4.235, "c": 15.069}, "sites": [["Ca", "1a", 0, 0, 0], ["Ca", "2c", 0, 0, 0.2604], ["Mg", "2d", "1/3", "2/3", 0.4369], ["Cu", "2d", "1/3", "2/3", 0.8689], ["As", "2d", "1/3", "2/3", 0.1302], ["As", "2d", "1/3", "2/3", 0.6195]], "relaxed_in": "r²SCAN", "starting_structure": "a calculated one, made by putting other elements into a structure from the Materials Project or the Crystallography Open Database and relaxing it with the learned potential PET-OMat", "slab": {"atoms": 66, "thickness_A": 19.8, "surface_cell": {"a": 4.23, "b": 16.76, "gamma": 90.0}}}, "ground_state": {"method": "r²SCAN", "program": "dft", "energy_above_hull_meV_per_atom": 10, "magnetic_order": "none"}, "notes_on_the_results": {"notes": ["As cut, the slab has an electric field inside, from a polar cut or from charge that passes between its sides, and it wasn't relaxed. Another termination of this face needn't have one. Such a field tilts a slab's levels, and makes its energy depend on its thickness. So its figures are unreliable, and none is given as a value.", "The remaining notes are on the crystal's structure and ground state.", "At its size, the gap in r²SCAN is typically 20 to 40% too narrow, by our tests, and can be under half the real one."], "on_the_method": {"known_error": "None applies, since it gives no value."}}, "run_times": {"this_property": ["The learned potential PET-OMat, first guess at the structure, which DFT may not use (11 atoms): 13 s on 4 vCPUs (AMD EPYC).", "The learned potential PET-OMat, screening and relaxations of candidate slabs, 3 runs (at most 128 atoms): from 72 s (1 face) to 4.4 min (13 faces) on 16 vCPUs, summing to 6.8 min.", "r²SCAN relaxation in a fixed cell (11 atoms, 36 k-points, cell with vacuum, 3 steps): 10 s on 4 vCPUs (AMD EPYC).", "r²SCAN relaxation in a fixed cell, 5 runs (cell with vacuum): from 10 s (22 atoms, 36 k-points, 2 steps) to 3.7 min (132 atoms, 6 k-points, 5 steps) on 16 vCPUs (AMD EPYC), summing to 7.7 min.", "r²SCAN single point, 6 runs: from 5 s (11 atoms, 16 k-points, cell with vacuum) to 23 s (11 atoms, 154 k-points) on 4 vCPUs (AMD EPYC), summing to 83 s.", "r²SCAN single point, 10 runs: from 10 s (22 atoms, 88 k-points) to 3.7 min (66 atoms, 52 k-points, cell with vacuum) on 16 vCPUs, summing to 13 min.", "r²SCAN single point with band energies, 3 runs (cell with vacuum): from 17 s (22 atoms, 49 k-points, bands at 16 k-points) to 7.7 min (132 atoms, 8 k-points, bands at 14 k-points) on 16 vCPUs (AMD EPYC), summing to 9.4 min.", "r²SCAN single point with band energies (11 atoms, 98 k-points, bands at 1 k-point): 8 s on 4 vCPUs (AMD EPYC).", "HSE06 single point with band energies (11 atoms, 98 k-points, bands at 1 k-point): 23 s on 16 vCPUs (AMD EPYC).", "HSE06 single point, 3 runs (cell with vacuum): from 19 s (11 atoms, 16 k-points) to 3.3 min (33 atoms, 8 k-points) on 16 vCPUs, summing to 5.5 min.", "Together these used 11 vCPU-hours.", "These runs were for 4 cuts of its faces together."]}}